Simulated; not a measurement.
{"formula": "FrReCl6", "space_group": "C2/c", "property": "relaxed structure and formation energy", "method": {"name": "r²SCAN+rVV10", "program": "dft", "known_error": "On compounds with a large volume per atom in our tests, it missed measured formation enthalpies by 0.06 eV per atom and volumes by 1.7% on average."}, "notes": ["A learned potential took the relaxation's first steps, and DFT finished it. No distortion of lower symmetry was looked for, except any that an order of spins or orbitals brings, so the crystal may be unstable against one.", "The values with spin–orbit coupling rest on a further run, with no atom moved and the spins started along c. All the others leave it out.", "The hull is built from a list of measured and predicted phases of these elements, in the same method. Most of those were relaxed by a learned potential and then loosely by DFT, which in a few left the potential's cell as it was.", "A label such as Cl1 counts that element's sites, in the structure's order.", "The formation energy is relative to bcc Fr (a calculated form, as the solid has never been made), hcp Re and Cl₂ molecules.", "Our list of phases has no other structure of this formula, so none was compared.", "Nearly all the compounds of Fr from which the hull is built are copies of like elements' compounds, so a missing competing phase is likelier than usual.", "Francium has no stable isotope, so this crystal is radioactive.", "Without a U, r²SCAN+rVV10 can turn an insulating oxide or halide with moments into a metal.", "The magnetic orders were compared without spin–orbit coupling, which is strong on Re, and can change which is lowest.", "r²SCAN+rVV10 can give a metal moments that are too large, or that the real one lacks, and can choose the wrong order."], "caution": "Some of these results are doubtful; see the notes after them.", "structure": {"cell": {"a": 12.18, "b": 6.174, "c": 12.131, "beta": 101.43}, "sites": [["Fr", "4e", 0, 0.113, 0.25], ["Re", "4c", 0.25, 0.25, 0], ["Cl", "8f", 0.0811, 0.3855, 0.8994], ["Cl", "8f", 0.159, 0.0601, 0.5419], ["Cl", "8f", 0.2156, 0.4178, 0.1601]], "relaxed_in": "r²SCAN+rVV10", "before_relaxation": {"source": "a guess, made by putting other elements into another crystal's structure, with its cell estimated from like compounds, by learned potentials and a fit to DFT's volumes", "space_group": "C2/c", "cell": {"a": 11.981, "b": 6.336, "c": 12.209, "beta": 102.38}, "sites": [["Fr", "4e", 0, 0.1113, 0.25], ["Re", "4c", 0.25, 0.25, 0], ["Cl", "8f", 0.0769, 0.3854, 0.9004], ["Cl", "8f", 0.157, 0.0532, 0.5402], ["Cl", "8f", 0.2177, 0.4107, 0.1623]]}}, "values": {"formation_energy_eV_per_atom": -1.301, "energy_above_hull_meV_per_atom": 0, "band_gap_eV": 0.0, "states_at_fermi_level_per_eV_per_atom": 0.43, "unenhanced_sommerfeld_coefficient_mJ_per_K2_per_mol_of_atoms": 1.02, "density_g_per_cm3": 4.62, "volume_Å3_per_atom": 27.94, "magnetic_order": "ferromagnetic", "kind_of_order_is_decided_in_this_method": false, "net_moment_μB_per_formula_unit": 2.0, "formation_energy_with_spin_orbit_eV_per_atom": -1.299, "band_gap_with_spin_orbit_eV": 0.0, "states_at_fermi_level_with_spin_orbit_per_eV_per_atom": 0.4, "dimensions_of_bonding": 3, "is_polar": false, "nearest_neighbours_Å": {"Re–Cl": 2.31, "Fr–Cl": 3.57}, "neighbours": {"Fr": "12 Cl at 3.57 to 3.70 Å [FrCl₁₂ anticuboctahedron]", "Re": "6 Cl (2 at 2.31, 2 at 2.32 and 2 at 2.33 Å) [ReCl₆ octahedron]", "Cl1": "1 Re at 2.33 Å and 2 Fr at 3.61 and 3.62 Å", "Cl2": "1 Re at 2.32 Å and 2 Fr at 3.63 and 3.70 Å", "Cl3": "1 Re at 2.31 Å and 2 Fr at 3.57 and 3.63 Å"}, "lowest_mixture_of_other_formulas": [{"formula": "Fr2ReCl6", "space_group": "Fm-3m", "share_of_atoms": 0.562, "formation_energy_eV_per_atom": -1.685, "structure_is_by_analogy": true}, {"formula": "ReCl6", "space_group": "R-3", "share_of_atoms": 0.438, "formation_energy_eV_per_atom": -0.808, "structure_is_from": "the Materials Project"}], "energy_above_that_mixture_meV_per_atom": 0}, "notes_on_the_results": {"notes": ["The states at the Fermi level are averaged over about 0.1 eV. Its bands overlap so little that this average may be what gives it most of them, so they and the Sommerfeld coefficient are only rough.", "The relaxed crystal is itself among the listed phases, one built by analogy with a form of CsReCl₆.", "The magnetic order is undecided, since the lowest states are too close to rank with confidence.", "Any gap is under 0.05 eV, as the valence and conduction bands touch or nearly do."]}, "run_times": {"relaxation_and_ground_state": ["The learned potential PET-MAD, first guess at the structure, which DFT may not use (16 atoms): 13 s on 4 vCPUs (Intel Xeon).", "r²SCAN+rVV10 single point, 17 runs: from 12 s (16 atoms, 50 k-points, light settings) to 5.8 min (32 atoms, 96 k-points, spin-polarised) on 16 vCPUs, summing to 31 min.", "r²SCAN+rVV10 relaxation (16 atoms, 100 k-points, spin-polarised, 15 steps): 15 min on 16 vCPUs (Intel Xeon).", "r²SCAN+rVV10 single point with band energies, 2 runs (16 atoms, 192 k-points, spin-polarised): 2.1 min (bands at 40 k-points) and 3.2 min (bands at 169 k-points) on 16 vCPUs (Intel Xeon).", "r²SCAN+rVV10 single point with density of states (16 atoms, 50 k-points, 400-point k-mesh for the density of states, spin-polarised): 4.1 min on 16 vCPUs (Intel Xeon).", "r²SCAN+rVV10+SOC single point with density of states (16 atoms, 50 k-points, 400-point k-mesh for the density of states): 8.4 min on 16 vCPUs (Intel Xeon).", "Together these used 17 vCPU-hours."]}}